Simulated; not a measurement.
{"material": "amorphous Hf₀.₆Sm₀.₄O₁.₈ on GaN", "family": "amorphous insulators on GaN and silicon carbide", "design": {"channel": "GaN", "host": "Hf", "guest": "Sm", "share": 0.4, "nitrogen": 0}, "what": "one periodic stack of amorphous Hf₀.₆Sm₀.₄O₁.₈ and GaN(0001), with two interfaces", "formula": "Ga120Hf21Sm14H18N120O72", "method": "Quenched from the melt with the learned potential PET-MAD, and partly relaxed in r²SCAN (our DFT code) with the channel's inner planes held. The barriers use this stack's line-up, HSE06 edges for the channel, and dielectric-dependent PBE0 edges for the vibrating glass. The channel is two mirrored halves, whose backs are capped with hydrogen and face each other across a gap.", "check_against_measurements": {"summary": "Barriers for holes were compared with 18 photoemission values from three groups, mostly of simple oxides on GaN. A change of insulator within one group's values was 0.63 eV off, against 1.03 eV for predicting no change, but among the metal oxides alone it was hardly better than predicting no change. Barriers for electrons failed the same check (1.6 eV off, no better than no change), and oxynitrides, the interface's own dipole and the other properties are unchecked.", "properties": {"barrier for holes": {"bar": "missed, with an error in a change of 0.63 eV, where 0.5 was allowed and predicting no change gives 1.03", "least_change_taken_as_resolved": "0.65 eV"}}, "failed": {"barrier for electrons": "an error in a change of 1.63 eV, against a bar of 0.50 and 1.60 for predicting no change"}}, "caveats": ["The learned potential treated Sm as Y. DFT has Sm with its 4f shell in the core, so the edges leave out any 4f levels.", "The hybrid's gaps of these glasses can miss those of real films by about 2 eV either way. Silica's is 9.9 eV against a measured 8.9 (Afanas'ev and Stesmans, 2000), and MgO's barriers on GaN are 2.3 eV for holes and 0.1 for electrons, against a measured 1.2 and 2.8 (Supardan and colleagues, 2019)."], "caution": "Some of these results are doubtful; see the notes after them.", "against_photoemission": "This very pair wasn't compared. In the check's HfO₂ on GaN, the barrier for holes is 0.31 eV above the median of 2 series of measurements (whose values span 1.3 eV). This design may miss by another amount.", "quench_ps": 13.8, "barriers_ev": {"electrons": 1.799, "holes": 1.014}, "r2scan_gap_at_one_k_point_ev": 2.386, "largest_force_left_ev_angstrom": 1.047, "structure_from_learned_potential": {"lattice_angstrom": [[9.567, 5.524, 0.0], [-9.567, 5.524, 0.0], [0.0, 0.0, 44.945]], "sites_fractional": [["Ga", 0.9927, 0.4907, 0.6246], ["Ga", 0.1649, 0.8367, 0.6274], ["Ga", 0.0045, 0.003, 0.6224], ["Ga", 0.1657, 0.3302, 0.6238], ["Ga", 0.3305, 0.6619, 0.6255], ["Ga", 0.3359, 0.1652, 0.6254], ["Ga", 0.4881, 0.4918, 0.6241], ["Ga", 0.6639, 0.8309, 0.6232], ["Ga", 0.4949, 0.9938, 0.6255], ["Ga", 0.6633, 0.3299, 0.6222], ["Ga", 0.8281, 0.6666, 0.6253], ["Ga", 0.825, 0.1614, 0.6216], ["N", 0.1621, 0.6649, 0.6126], ["N", 0.3311, 0.9958, 0.6105], ["N", 0.1708, 0.1676, 0.6095], ["N", 0.3272, 0.4978, 0.6094], ["N", 0.4956, 0.829, 0.6103], ["N", 0.4975, 0.331, 0.6093], ["N", 0.6591, 0.6604, 0.6103], ["N", 0.8334, 0.9981, 0.6095], ["N", 0.6588, 0.161, 0.6088], ["N", 0.831, 0.5006, 0.6107], ["N", 0.9972, 0.8303, 0.6106], ["N", 0.9965, 0.3275, 0.6094], ["Ga", 0.1664, 0.6672, 0.5679], ["Ga", 0.333, 0.9992, 0.5672], ["Ga", 0.168, 0.1673, 0.5663], ["Ga", 0.3328, 0.5002, 0.5663], ["Ga", 0.499, 0.8329, 0.5668], ["Ga", 0.499, 0.3327, 0.5663], ["Ga", 0.6657, 0.6654, 0.5667], ["Ga", 0.8335, 0.9996, 0.566], ["Ga", 0.6649, 0.1654, 0.5659], ["Ga", 0.8335, 0.5007, 0.5668], ["Ga", 0.0002, 0.8323, 0.5669], ["Ga", 0.0002, 0.333, 0.5662], ["N", 0.0, 0.5, 0.5522], ["N", 0.1667, 0.8333, 0.5522], ["N", 0.0, 0.0, 0.5522], ["N", 0.1667, 0.3333, 0.5522], ["N", 0.3333, 0.6667, 0.5522], ["N", 0.3333, 0.1667, 0.5522], ["N", 0.5, 0.5, 0.5522], ["N", 0.6667, 0.8333, 0.5522], ["N", 0.5, 0.0, 0.5522], ["N", 0.6667, 0.3333, 0.5522], ["N", 0.8333, 0.6667, 0.5522], ["N", 0.8333, 0.1667, 0.5522], ["Ga", 0.0, 0.5, 0.5087], ["Ga", 0.1667, 0.8333, 0.5087], ["Ga", 0.0, 0.0, 0.5087], ["Ga", 0.1667, 0.3333, 0.5087], ["Ga", 0.3333, 0.6667, 0.5087], ["Ga", 0.3333, 0.1667, 0.5087], ["Ga", 0.5, 0.5, 0.5087], ["Ga", 0.6667, 0.8333, 0.5087], ["Ga", 0.5, 0.0, 0.5087], ["Ga", 0.6667, 0.3333, 0.5087], ["Ga", 0.8333, 0.6667, 0.5087], ["Ga", 0.8333, 0.1667, 0.5087], ["N", 0.1667, 0.6667, 0.4944], ["N", 0.3333, 1.0, 0.4944], ["N", 0.1667, 0.1667, 0.4944], ["N", 0.3333, 0.5, 0.4944], ["N", 0.5, 0.8333, 0.4944], ["N", 0.5, 0.3333, 0.4944], ["N", 0.6667, 0.6667, 0.4944], ["N", 0.8333, 1.0, 0.4944], ["N", 0.6667, 0.1667, 0.4944], ["N", 0.8333, 0.5, 0.4944], ["N", 0.0, 0.8333, 0.4944], ["N", 1.0, 0.3333, 0.4944], ["Ga", 0.1667, 0.6667, 0.4509], ["Ga", 0.3333, 1.0, 0.4509], ["Ga", 0.1667, 0.1667, 0.4509], ["Ga", 0.3333, 0.5, 0.4509], ["Ga", 0.5, 0.8333, 0.4509], ["Ga", 0.5, 0.3333, 0.4509], ["Ga", 0.6667, 0.6667, 0.4509], ["Ga", 0.8333, 1.0, 0.4509], ["Ga", 0.6667, 0.1667, 0.4509], ["Ga", 0.8333, 0.5, 0.4509], ["Ga", 0.0, 0.8333, 0.4509], ["Ga", 1.0, 0.3333, 0.4509], ["N", 0.0, 0.5, 0.4367], ["N", 0.1667, 0.8333, 0.4367], ["N", 0.0, 0.0, 0.4367], ["N", 0.1667, 0.3333, 0.4367], ["N", 0.3333, 0.6667, 0.4367], ["N", 0.3333, 0.1667, 0.4367], ["N", 0.5, 0.5, 0.4367], ["N", 0.6667, 0.8333, 0.4367], ["N", 0.5, 0.0, 0.4367], ["N", 0.6667, 0.3333, 0.4367], ["N", 0.8333, 0.6667, 0.4367], ["N", 0.8333, 0.1667, 0.4367], ["Ga", 0.0, 0.5, 0.3931], ["Ga", 0.1667, 0.8333, 0.3931], ["Ga", 0.0, 0.0, 0.3931], ["Ga", 0.1667, 0.3333, 0.3931], ["Ga", 0.3333, 0.6667, 0.3931], ["Ga", 0.3333, 0.1667, 0.3931], ["Ga", 0.5, 0.5, 0.3931], ["Ga", 0.6667, 0.8333, 0.3931], ["Ga", 0.5, 0.0, 0.3931], ["Ga", 0.6667, 0.3333, 0.3931], ["Ga", 0.8333, 0.6667, 0.3931], ["Ga", 0.8333, 0.1667, 0.3931], ["N", 0.1667, 0.6667, 0.3789], ["N", 0.3333, 1.0, 0.3789], ["N", 0.1667, 0.1667, 0.3789], ["N", 0.3333, 0.5, 0.3789], ["N", 0.5, 0.8333, 0.3789], ["N", 0.5, 0.3333, 0.3789], ["N", 0.6667, 0.6667, 0.3789], ["N", 0.8333, 1.0, 0.3789], ["N", 0.6667, 0.1667, 0.3789], ["N", 0.8333, 0.5, 0.3789], ["N", 0.0, 0.8333, 0.3789], ["N", 1.0, 0.3333, 0.3789], ["H", 0.3333, 1.0, 0.3562], ["H", 0.1667, 0.1667, 0.3562], ["H", 0.3333, 0.5, 0.3562], ["H", 0.5, 0.8333, 0.3562], ["H", 0.6667, 0.6667, 0.3562], ["H", 0.6667, 0.1667, 0.3562], ["H", 0.8333, 0.5, 0.3562], ["H", 0.0, 0.8333, 0.3562], ["H", 1.0, 0.3333, 0.3562], ["Ga", 0.011, 0.5113, 0.9982], ["Ga", 0.1714, 0.8358, 0.0006], ["Ga", 0.9982, 0.9977, 0.9987], ["Ga", 0.167, 0.3339, 0.0076], ["Ga", 0.3414, 0.6686, 0.0037], ["Ga", 0.3406, 0.1754, 0.0015], ["Ga", 0.5054, 0.5023, 0.9999], ["Ga", 0.6696, 0.8358, 0.9981], ["Ga", 0.4998, 0.9999, 0.9994], ["Ga", 0.6699, 0.3379, 0.9993], ["Ga", 0.8359, 0.6715, 0.9981], ["Ga", 0.8314, 0.1688, 0.9994], ["N", 0.1753, 0.6724, 0.0155], ["N", 0.3367, 0.0058, 0.0144], ["N", 0.166, 0.1655, 0.0141], ["N", 0.3363, 0.4979, 0.0155], ["N", 0.5073, 0.8382, 0.0152], ["N", 0.5054, 0.3388, 0.0154], ["N", 0.6694, 0.6706, 0.0137], ["N", 0.8358, 0.0031, 0.0135], ["N", 0.6649, 0.1691, 0.014], ["N", 0.839, 0.5049, 0.0131], ["N", 0.0036, 0.8347, 0.0139], ["N", 0.0006, 0.3372, 0.0134], ["Ga", 0.167, 0.6673, 0.0582], ["Ga", 0.3343, 0.0003, 0.0577], ["Ga", 0.1661, 0.1642, 0.0584], ["Ga", 0.3356, 0.5009, 0.0591], ["Ga", 0.5025, 0.8353, 0.058], ["Ga", 0.5015, 0.3344, 0.0581], ["Ga", 0.6678, 0.6679, 0.0571], ["Ga", 0.8333, 0.9999, 0.057], ["Ga", 0.6657, 0.167, 0.0573], ["Ga", 0.8339, 0.5011, 0.0567], ["Ga", 0.0001, 0.8329, 0.0573], ["Ga", 0.9978, 0.3339, 0.058], ["N", 0.0, 0.5, 0.072], ["N", 0.1667, 0.8333, 0.072], ["N", 0.0, 0.0, 0.072], ["N", 0.1667, 0.3333, 0.072], ["N", 0.3333, 0.6667, 0.072], ["N", 0.3333, 0.1667, 0.072], ["N", 0.5, 0.5, 0.072], ["N", 0.6667, 0.8333, 0.072], ["N", 0.5, 0.0, 0.072], ["N", 0.6667, 0.3333, 0.072], ["N", 0.8333, 0.6667, 0.072], ["N", 0.8333, 0.1667, 0.072], ["Ga", 0.0, 0.5, 0.1156], ["Ga", 0.1667, 0.8333, 0.1156], ["Ga", 0.0, 0.0, 0.1156], ["Ga", 0.1667, 0.3333, 0.1156], ["Ga", 0.3333, 0.6667, 0.1156], ["Ga", 0.3333, 0.1667, 0.1156], ["Ga", 0.5, 0.5, 0.1156], ["Ga", 0.6667, 0.8333, 0.1156], ["Ga", 0.5, 0.0, 0.1156], ["Ga", 0.6667, 0.3333, 0.1156], ["Ga", 0.8333, 0.6667, 0.1156], ["Ga", 0.8333, 0.1667, 0.1156], ["N", 0.1667, 0.6667, 0.1298], ["N", 0.3333, 1.0, 0.1298], ["N", 0.1667, 0.1667, 0.1298], ["N", 0.3333, 0.5, 0.1298], ["N", 0.5, 0.8333, 0.1298], ["N", 0.5, 0.3333, 0.1298], ["N", 0.6667, 0.6667, 0.1298], ["N", 0.8333, 1.0, 0.1298], ["N", 0.6667, 0.1667, 0.1298], ["N", 0.8333, 0.5, 0.1298], ["N", 0.0, 0.8333, 0.1298], ["N", 1.0, 0.3333, 0.1298], ["Ga", 0.1667, 0.6667, 0.1734], ["Ga", 0.3333, 1.0, 0.1734], ["Ga", 0.1667, 0.1667, 0.1734], ["Ga", 0.3333, 0.5, 0.1734], ["Ga", 0.5, 0.8333, 0.1734], ["Ga", 0.5, 0.3333, 0.1734], ["Ga", 0.6667, 0.6667, 0.1734], ["Ga", 0.8333, 1.0, 0.1734], ["Ga", 0.6667, 0.1667, 0.1734], ["Ga", 0.8333, 0.5, 0.1734], ["Ga", 0.0, 0.8333, 0.1734], ["Ga", 1.0, 0.3333, 0.1734], ["N", 0.0, 0.5, 0.1876], ["N", 0.1667, 0.8333, 0.1876], ["N", 0.0, 0.0, 0.1876], ["N", 0.1667, 0.3333, 0.1876], ["N", 0.3333, 0.6667, 0.1876], ["N", 0.3333, 0.1667, 0.1876], ["N", 0.5, 0.5, 0.1876], ["N", 0.6667, 0.8333, 0.1876], ["N", 0.5, 0.0, 0.1876], ["N", 0.6667, 0.3333, 0.1876], ["N", 0.8333, 0.6667, 0.1876], ["N", 0.8333, 0.1667, 0.1876], ["Ga", 0.0, 0.5, 0.2311], ["Ga", 0.1667, 0.8333, 0.2311], ["Ga", 0.0, 0.0, 0.2311], ["Ga", 0.1667, 0.3333, 0.2311], ["Ga", 0.3333, 0.6667, 0.2311], ["Ga", 0.3333, 0.1667, 0.2311], ["Ga", 0.5, 0.5, 0.2311], ["Ga", 0.6667, 0.8333, 0.2311], ["Ga", 0.5, 0.0, 0.2311], ["Ga", 0.6667, 0.3333, 0.2311], ["Ga", 0.8333, 0.6667, 0.2311], ["Ga", 0.8333, 0.1667, 0.2311], ["N", 0.1667, 0.6667, 0.2454], ["N", 0.3333, 1.0, 0.2454], ["N", 0.1667, 0.1667, 0.2454], ["N", 0.3333, 0.5, 0.2454], ["N", 0.5, 0.8333, 0.2454], ["N", 0.5, 0.3333, 0.2454], ["N", 0.6667, 0.6667, 0.2454], ["N", 0.8333, 1.0, 0.2454], ["N", 0.6667, 0.1667, 0.2454], ["N", 0.8333, 0.5, 0.2454], ["N", 0.0, 0.8333, 0.2454], ["N", 1.0, 0.3333, 0.2454], ["H", 0.3333, 1.0, 0.2681], ["H", 0.1667, 0.1667, 0.2681], ["H", 0.3333, 0.5, 0.2681], ["H", 0.5, 0.8333, 0.2681], ["H", 0.6667, 0.6667, 0.2681], ["H", 0.6667, 0.1667, 0.2681], ["H", 0.8333, 0.5, 0.2681], ["H", 0.0, 0.8333, 0.2681], ["H", 1.0, 0.3333, 0.2681], ["O", 0.1834, 0.7516, 0.9017], ["O", 0.7143, 0.8416, 0.7207], ["Hf", 0.2793, 0.7784, 0.8226], ["O", 0.1289, 0.4452, 0.712], ["O", 0.4848, 0.4492, 0.8426], ["O", 0.9572, 0.4435, 0.895], ["Sm", 0.4628, 0.0936, 0.756], ["O", 0.7258, 0.4041, 0.7826], ["Sm", 0.8678, 0.5208, 0.933], ["O", 0.4028, 0.7132, 0.7954], ["O", 0.923, 0.0925, 0.7092], ["O", 0.0796, 0.661, 0.8469], ["O", 0.2293, 0.3884, 0.8062], ["Sm", 0.5067, 0.8021, 0.696], ["O", 0.2519, 0.9283, 0.8506], ["O", 0.4205, 0.9496, 0.7929], ["O", 0.6779, 0.845, 0.6638], ["O", 0.6581, 0.7229, 0.9019], ["O", 0.6228, 0.7663, 0.8312], ["O", 0.5039, 0.4994, 0.9591], ["O", 0.7773, 0.0444, 0.8285], ["O", 0.2899, 0.6185, 0.8471], ["O", 0.8379, 0.6889, 0.9572], ["Sm", 0.6626, 0.6588, 0.7534], ["Hf", 0.6697, 0.0145, 0.934], ["O", 0.8284, 0.2617, 0.7185], ["O", 0.6994, 0.8742, 0.7744], ["O", 0.8062, 0.9878, 0.9082], ["O", 0.4902, 0.8274, 0.9125], ["O", 0.5328, 0.5198, 0.7885], ["Sm", 0.2031, 0.023, 0.9356], ["O", 0.2919, 0.4613, 0.749], ["O", 0.4072, 0.225, 0.7842], ["Hf", 0.4796, 0.6226, 0.9279], ["O", 0.7587, 0.5556, 0.7291], ["O", 0.3478, 0.2051, 0.9608], ["O", 0.0035, 0.9845, 0.9579], ["Sm", 0.1434, 0.6497, 0.688], ["O", 0.5098, 0.9891, 0.6671], ["Hf", 0.0487, 0.809, 0.8722], ["Sm", 0.2339, 0.2641, 0.7691], ["O", 0.0151, 0.5899, 0.7326], ["O", 0.0221, 0.0059, 0.6637], ["O", 0.0433, 0.5518, 0.9592], ["Sm", 0.0637, 0.7957, 0.7507], ["O", 0.7144, 0.1191, 0.7773], ["Hf", 0.4448, 0.0568, 0.869], ["Sm", 0.6635, 0.5611, 0.8739], ["Hf", 0.5823, 0.9161, 0.8037], ["O", 0.7481, 0.478, 0.8397], ["Sm", 0.6312, 0.4808, 0.6888], ["O", 0.9866, 0.4613, 0.6653], ["O", 0.1562, 0.3205, 0.6652], ["O", 0.8049, 0.1708, 0.6627], ["Hf", 0.646, 0.1665, 0.6885], ["O", 0.4813, 0.9078, 0.8458], ["O", 0.6329, 0.0938, 0.8915], ["O", 0.2631, 0.9904, 0.733], ["O", 0.1654, 0.8452, 0.6692], ["Hf", 0.8971, 0.2226, 0.8002], ["O", 0.3366, 0.1433, 0.6655], ["O", 0.9146, 0.8078, 0.8447], ["O", 0.5468, 0.2119, 0.8426], ["O", 0.6046, 0.2721, 0.7227], ["O", 0.3302, 0.6528, 0.6673], ["Hf", 0.1846, 0.5622, 0.7537], ["O", 0.2066, 0.8549, 0.9597], ["Hf", 0.3098, 0.427, 0.7006], ["O", 0.9848, 0.118, 0.781], ["O", 0.9169, 0.3537, 0.8325], ["Hf", 0.313, 0.7717, 0.9377], ["Hf", 0.1913, 0.0361, 0.6941], ["O", 0.466, 0.4574, 0.905], ["Sm", 0.6485, 0.8925, 0.8718], ["O", 0.6661, 0.3604, 0.9587], ["Hf", 0.7745, 0.0319, 0.7404], ["Hf", 0.1509, 0.5729, 0.8818], ["Sm", 0.9275, 0.5412, 0.8101], ["Hf", 0.5615, 0.3699, 0.8114], ["O", 0.8881, 0.7502, 0.7796], ["O", 0.0468, 0.9465, 0.9015], ["O", 0.4861, 0.9625, 0.9585], ["Sm", 0.8568, 0.891, 0.8092], ["O", 0.3952, 0.1356, 0.9057], ["O", 0.3012, 0.7191, 0.7266], ["O", 0.8005, 0.1619, 0.9598], ["O", 0.2826, 0.5764, 0.9123], ["O", 0.5111, 0.5733, 0.7141], ["Hf", 0.8102, 0.4133, 0.7425], ["Hf", 0.5055, 0.3322, 0.9308], ["O", 0.6559, 0.3223, 0.6635], ["O", 0.595, 0.0072, 0.723], ["Hf", 0.8555, 0.8432, 0.9268], ["O", 0.2492, 0.2349, 0.7166], ["O", 0.9689, 0.4012, 0.7729], ["Sm", 0.767, 0.3115, 0.8689], ["O", 0.4473, 0.4512, 0.6641], ["O", 0.6795, 0.8418, 0.9563], ["O", 0.8815, 0.6828, 0.8998], ["O", 0.6731, 0.3967, 0.9014], ["Hf", 0.981, 0.2823, 0.6875], ["O", 0.8054, 0.6784, 0.667], ["Hf", 0.8519, 0.8683, 0.6868], ["O", 0.9975, 0.8777, 0.7151], ["O", 0.1438, 0.691, 0.7869], ["O", 0.3705, 0.6634, 0.9636], ["Hf", 0.404, 0.5513, 0.8188]]}, "structure_after_r2scan": {"lattice_angstrom": [[9.567, 5.524, 0.0], [-9.567, 5.524, 0.0], [0.0, 0.0, 44.945]], "sites_fractional": [["Ga", 0.992, 0.4887, 0.6243], ["Ga", 0.167, 0.8392, 0.6259], ["Ga", 0.0046, 0.003, 0.622], ["Ga", 0.164, 0.3292, 0.6219], ["Ga", 0.3309, 0.6597, 0.6257], ["Ga", 0.3374, 0.1664, 0.624], ["Ga", 0.4906, 0.4933, 0.6218], ["Ga", 0.665, 0.8308, 0.6234], ["Ga", 0.4959, 0.9941, 0.6253], ["Ga", 0.6645, 0.3287, 0.6213], ["Ga", 0.8303, 0.6679, 0.625], ["Ga", 0.8263, 0.161, 0.6215], ["N", 0.1628, 0.6647, 0.6129], ["N", 0.3334, 0.9972, 0.6097], ["N", 0.1709, 0.1668, 0.6088], ["N", 0.3274, 0.4976, 0.6085], ["N", 0.4957, 0.8278, 0.6105], ["N", 0.4996, 0.3316, 0.6084], ["N", 0.6617, 0.662, 0.6098], ["N", 0.8335, 0.9976, 0.6093], ["N", 0.6602, 0.1598, 0.6085], ["N", 0.8321, 0.5011, 0.6103], ["N", 0.9983, 0.8314, 0.61], ["N", 0.9954, 0.3272, 0.6086], ["Ga", 0.1665, 0.667, 0.5679], ["Ga", 0.3336, 0.9996, 0.5668], ["Ga", 0.1679, 0.1669, 0.5659], ["Ga", 0.3326, 0.5004, 0.5658], ["Ga", 0.4991, 0.8327, 0.567], ["Ga", 0.4994, 0.3327, 0.5658], ["Ga", 0.6664, 0.6661, 0.5665], ["Ga", 0.8334, 0.9996, 0.5661], ["Ga", 0.6651, 0.1651, 0.5658], ["Ga", 0.8337, 0.501, 0.5667], ["Ga", 0.0, 0.8325, 0.5667], ["Ga", 0.9996, 0.3329, 0.5658], ["N", 0.0, 0.5, 0.5522], ["N", 0.1667, 0.8333, 0.5522], ["N", 0.0, 0.0, 0.5522], ["N", 0.1667, 0.3333, 0.5522], ["N", 0.3333, 0.6667, 0.5522], ["N", 0.3333, 0.1667, 0.5522], ["N", 0.5, 0.5, 0.5522], ["N", 0.6667, 0.8333, 0.5522], ["N", 0.5, 0.0, 0.5522], ["N", 0.6667, 0.3333, 0.5522], ["N", 0.8333, 0.6667, 0.5522], ["N", 0.8333, 0.1667, 0.5522], ["Ga", 0.0, 0.5, 0.5087], ["Ga", 0.1667, 0.8333, 0.5087], ["Ga", 0.0, 0.0, 0.5087], ["Ga", 0.1667, 0.3333, 0.5087], ["Ga", 0.3333, 0.6667, 0.5087], ["Ga", 0.3333, 0.1667, 0.5087], ["Ga", 0.5, 0.5, 0.5087], ["Ga", 0.6667, 0.8333, 0.5087], ["Ga", 0.5, 0.0, 0.5087], ["Ga", 0.6667, 0.3333, 0.5087], ["Ga", 0.8333, 0.6667, 0.5087], ["Ga", 0.8333, 0.1667, 0.5087], ["N", 0.1667, 0.6667, 0.4944], ["N", 0.3333, 1.0, 0.4944], ["N", 0.1667, 0.1667, 0.4944], ["N", 0.3333, 0.5, 0.4944], ["N", 0.5, 0.8333, 0.4944], ["N", 0.5, 0.3333, 0.4944], ["N", 0.6667, 0.6667, 0.4944], ["N", 0.8333, 1.0, 0.4944], ["N", 0.6667, 0.1667, 0.4944], ["N", 0.8333, 0.5, 0.4944], ["N", 0.0, 0.8333, 0.4944], ["N", 1.0, 0.3333, 0.4944], ["Ga", 0.1667, 0.6667, 0.4509], ["Ga", 0.3333, 1.0, 0.4509], ["Ga", 0.1667, 0.1667, 0.4509], ["Ga", 0.3333, 0.5, 0.4509], ["Ga", 0.5, 0.8333, 0.4509], ["Ga", 0.5, 0.3333, 0.4509], ["Ga", 0.6667, 0.6667, 0.4509], ["Ga", 0.8333, 1.0, 0.4509], ["Ga", 0.6667, 0.1667, 0.4509], ["Ga", 0.8333, 0.5, 0.4509], ["Ga", 0.0, 0.8333, 0.4509], ["Ga", 1.0, 0.3333, 0.4509], ["N", 0.0, 0.5, 0.4367], ["N", 0.1667, 0.8333, 0.4367], ["N", 0.0, 0.0, 0.4367], ["N", 0.1667, 0.3333, 0.4367], ["N", 0.3333, 0.6667, 0.4367], ["N", 0.3333, 0.1667, 0.4367], ["N", 0.5, 0.5, 0.4367], ["N", 0.6667, 0.8333, 0.4367], ["N", 0.5, 0.0, 0.4367], ["N", 0.6667, 0.3333, 0.4367], ["N", 0.8333, 0.6667, 0.4367], ["N", 0.8333, 0.1667, 0.4367], ["Ga", 0.0, 0.5, 0.3931], ["Ga", 0.1667, 0.8333, 0.3931], ["Ga", 0.0, 0.0, 0.3931], ["Ga", 0.1667, 0.3333, 0.3931], ["Ga", 0.3333, 0.6667, 0.3931], ["Ga", 0.3333, 0.1667, 0.3931], ["Ga", 0.5, 0.5, 0.3931], ["Ga", 0.6667, 0.8333, 0.3931], ["Ga", 0.5, 0.0, 0.3931], ["Ga", 0.6667, 0.3333, 0.3931], ["Ga", 0.8333, 0.6667, 0.3931], ["Ga", 0.8333, 0.1667, 0.3931], ["N", 0.1667, 0.6667, 0.3789], ["N", 0.3333, 1.0, 0.3789], ["N", 0.1667, 0.1667, 0.3789], ["N", 0.3333, 0.5, 0.3789], ["N", 0.5, 0.8333, 0.3789], ["N", 0.5, 0.3333, 0.3789], ["N", 0.6667, 0.6667, 0.3789], ["N", 0.8333, 1.0, 0.3789], ["N", 0.6667, 0.1667, 0.3789], ["N", 0.8333, 0.5, 0.3789], ["N", 0.0, 0.8333, 0.3789], ["N", 1.0, 0.3333, 0.3789], ["H", 0.3333, 1.0, 0.3562], ["H", 0.1667, 0.1667, 0.3562], ["H", 0.3333, 0.5, 0.3562], ["H", 0.5, 0.8333, 0.3562], ["H", 0.6667, 0.6667, 0.3562], ["H", 0.6667, 0.1667, 0.3562], ["H", 0.8333, 0.5, 0.3562], ["H", 0.0, 0.8333, 0.3562], ["H", 1.0, 0.3333, 0.3562], ["Ga", 0.0155, 0.5139, 0.9978], ["Ga", 0.1705, 0.8374, 0.0011], ["Ga", 0.9963, 0.9983, 0.9986], ["Ga", 0.1678, 0.3346, 0.0069], ["Ga", 0.3423, 0.6689, 0.0046], ["Ga", 0.3409, 0.1768, 0.0015], ["Ga", 0.5058, 0.5024, 0.9999], ["Ga", 0.6685, 0.8358, 0.9988], ["Ga", 0.4977, 0.9995, 0.9997], ["Ga", 0.6696, 0.3375, 0.999], ["Ga", 0.8357, 0.6726, 0.998], ["Ga", 0.8291, 0.168, 0.9991], ["N", 0.1764, 0.6743, 0.0157], ["N", 0.3355, 0.0067, 0.0146], ["N", 0.1655, 0.1658, 0.014], ["N", 0.337, 0.4975, 0.0159], ["N", 0.507, 0.8387, 0.0157], ["N", 0.5065, 0.3396, 0.0154], ["N", 0.6697, 0.6707, 0.014], ["N", 0.835, 0.0039, 0.0138], ["N", 0.6639, 0.1692, 0.0142], ["N", 0.8415, 0.5058, 0.0123], ["N", 0.0026, 0.8359, 0.0141], ["N", 0.0006, 0.3376, 0.0128], ["Ga", 0.167, 0.6676, 0.0583], ["Ga", 0.3341, 0.0005, 0.0577], ["Ga", 0.1659, 0.1642, 0.0582], ["Ga", 0.3355, 0.5005, 0.0592], ["Ga", 0.5025, 0.8355, 0.0583], ["Ga", 0.5017, 0.3345, 0.058], ["Ga", 0.6677, 0.6678, 0.0572], ["Ga", 0.8332, 0.0001, 0.057], ["Ga", 0.6655, 0.167, 0.0572], ["Ga", 0.8342, 0.5012, 0.0563], ["Ga", 0.9997, 0.8331, 0.0573], ["Ga", 0.9977, 0.3339, 0.0577], ["N", 0.0, 0.5, 0.072], ["N", 0.1667, 0.8333, 0.072], ["N", 0.0, 0.0, 0.072], ["N", 0.1667, 0.3333, 0.072], ["N", 0.3333, 0.6667, 0.072], ["N", 0.3333, 0.1667, 0.072], ["N", 0.5, 0.5, 0.072], ["N", 0.6667, 0.8333, 0.072], ["N", 0.5, 0.0, 0.072], ["N", 0.6667, 0.3333, 0.072], ["N", 0.8333, 0.6667, 0.072], ["N", 0.8333, 0.1667, 0.072], ["Ga", 0.0, 0.5, 0.1156], ["Ga", 0.1667, 0.8333, 0.1156], ["Ga", 0.0, 0.0, 0.1156], ["Ga", 0.1667, 0.3333, 0.1156], ["Ga", 0.3333, 0.6667, 0.1156], ["Ga", 0.3333, 0.1667, 0.1156], ["Ga", 0.5, 0.5, 0.1156], ["Ga", 0.6667, 0.8333, 0.1156], ["Ga", 0.5, 0.0, 0.1156], ["Ga", 0.6667, 0.3333, 0.1156], ["Ga", 0.8333, 0.6667, 0.1156], ["Ga", 0.8333, 0.1667, 0.1156], ["N", 0.1667, 0.6667, 0.1298], ["N", 0.3333, 1.0, 0.1298], ["N", 0.1667, 0.1667, 0.1298], ["N", 0.3333, 0.5, 0.1298], ["N", 0.5, 0.8333, 0.1298], ["N", 0.5, 0.3333, 0.1298], ["N", 0.6667, 0.6667, 0.1298], ["N", 0.8333, 1.0, 0.1298], ["N", 0.6667, 0.1667, 0.1298], ["N", 0.8333, 0.5, 0.1298], ["N", 0.0, 0.8333, 0.1298], ["N", 1.0, 0.3333, 0.1298], ["Ga", 0.1667, 0.6667, 0.1734], ["Ga", 0.3333, 1.0, 0.1734], ["Ga", 0.1667, 0.1667, 0.1734], ["Ga", 0.3333, 0.5, 0.1734], ["Ga", 0.5, 0.8333, 0.1734], ["Ga", 0.5, 0.3333, 0.1734], ["Ga", 0.6667, 0.6667, 0.1734], ["Ga", 0.8333, 1.0, 0.1734], ["Ga", 0.6667, 0.1667, 0.1734], ["Ga", 0.8333, 0.5, 0.1734], ["Ga", 0.0, 0.8333, 0.1734], ["Ga", 1.0, 0.3333, 0.1734], ["N", 0.0, 0.5, 0.1876], ["N", 0.1667, 0.8333, 0.1876], ["N", 0.0, 0.0, 0.1876], ["N", 0.1667, 0.3333, 0.1876], ["N", 0.3333, 0.6667, 0.1876], ["N", 0.3333, 0.1667, 0.1876], ["N", 0.5, 0.5, 0.1876], ["N", 0.6667, 0.8333, 0.1876], ["N", 0.5, 0.0, 0.1876], ["N", 0.6667, 0.3333, 0.1876], ["N", 0.8333, 0.6667, 0.1876], ["N", 0.8333, 0.1667, 0.1876], ["Ga", 0.0, 0.5, 0.2311], ["Ga", 0.1667, 0.8333, 0.2311], ["Ga", 0.0, 0.0, 0.2311], ["Ga", 0.1667, 0.3333, 0.2311], ["Ga", 0.3333, 0.6667, 0.2311], ["Ga", 0.3333, 0.1667, 0.2311], ["Ga", 0.5, 0.5, 0.2311], ["Ga", 0.6667, 0.8333, 0.2311], ["Ga", 0.5, 0.0, 0.2311], ["Ga", 0.6667, 0.3333, 0.2311], ["Ga", 0.8333, 0.6667, 0.2311], ["Ga", 0.8333, 0.1667, 0.2311], ["N", 0.1667, 0.6667, 0.2454], ["N", 0.3333, 1.0, 0.2454], ["N", 0.1667, 0.1667, 0.2454], ["N", 0.3333, 0.5, 0.2454], ["N", 0.5, 0.8333, 0.2454], ["N", 0.5, 0.3333, 0.2454], ["N", 0.6667, 0.6667, 0.2454], ["N", 0.8333, 1.0, 0.2454], ["N", 0.6667, 0.1667, 0.2454], ["N", 0.8333, 0.5, 0.2454], ["N", 0.0, 0.8333, 0.2454], ["N", 1.0, 0.3333, 0.2454], ["H", 0.3333, 1.0, 0.2681], ["H", 0.1667, 0.1667, 0.2681], ["H", 0.3333, 0.5, 0.2681], ["H", 0.5, 0.8333, 0.2681], ["H", 0.6667, 0.6667, 0.2681], ["H", 0.6667, 0.1667, 0.2681], ["H", 0.8333, 0.5, 0.2681], ["H", 0.0, 0.8333, 0.2681], ["H", 1.0, 0.3333, 0.2681], ["O", 0.1564, 0.7228, 0.9031], ["O", 0.7225, 0.8439, 0.7218], ["Hf", 0.2861, 0.765, 0.824], ["O", 0.1372, 0.4422, 0.7125], ["O", 0.4366, 0.4224, 0.8395], ["O", 0.9488, 0.4255, 0.8954], ["Sm", 0.475, 0.1046, 0.7564], ["O", 0.6951, 0.3792, 0.7806], ["Sm", 0.8672, 0.5203, 0.9322], ["O", 0.4207, 0.7128, 0.8009], ["O", 0.9271, 0.0928, 0.7092], ["O", 0.0871, 0.649, 0.8482], ["O", 0.1477, 0.3297, 0.8069], ["Sm", 0.5077, 0.8013, 0.6983], ["O", 0.2515, 0.9135, 0.8536], ["O", 0.4204, 0.9425, 0.7917], ["O", 0.6804, 0.8415, 0.6638], ["O", 0.6506, 0.7185, 0.905], ["O", 0.6702, 0.7613, 0.838], ["O", 0.5061, 0.5006, 0.9593], ["O", 0.785, 0.0545, 0.8285], ["O", 0.2746, 0.5847, 0.8454], ["O", 0.8389, 0.6915, 0.9573], ["Sm", 0.6553, 0.6531, 0.7551], ["Hf", 0.6537, 0.0051, 0.9357], ["O", 0.833, 0.2697, 0.7173], ["O", 0.694, 0.8689, 0.7764], ["O", 0.8016, 0.9869, 0.9103], ["O", 0.4704, 0.8137, 0.9142], ["O", 0.5148, 0.5035, 0.7886], ["Sm", 0.1971, 0.0239, 0.9352], ["O", 0.2845, 0.4675, 0.7598], ["O", 0.3801, 0.21, 0.7843], ["Hf", 0.4691, 0.6189, 0.9292], ["O", 0.7566, 0.5538, 0.7292], ["O", 0.3468, 0.2092, 0.9613], ["O", 0.9951, 0.986, 0.9578], ["Sm", 0.1365, 0.6535, 0.6873], ["O", 0.5104, 0.9889, 0.6664], ["Hf", 0.0478, 0.7936, 0.8734], ["Sm", 0.2066, 0.2367, 0.7628], ["O", 0.009, 0.5881, 0.7321], ["O", 0.0228, 0.0111, 0.663], ["O", 0.0624, 0.561, 0.9587], ["Sm", 0.0777, 0.8048, 0.7511], ["O", 0.7183, 0.1213, 0.7773], ["Hf", 0.4381, 0.0506, 0.8707], ["Sm", 0.634, 0.5582, 0.871], ["Hf", 0.5913, 0.9343, 0.8037], ["O", 0.7186, 0.4647, 0.8379], ["Sm", 0.6326, 0.4753, 0.6881], ["O", 0.9843, 0.4565, 0.6648], ["O", 0.152, 0.322, 0.6627], ["O", 0.8088, 0.1657, 0.6625], ["Hf", 0.6507, 0.1639, 0.6882], ["O", 0.4824, 0.9051, 0.8453], ["O", 0.6201, 0.0849, 0.8932], ["O", 0.2692, 0.01, 0.7316], ["O", 0.1728, 0.8581, 0.6672], ["Hf", 0.9274, 0.2437, 0.8018], ["O", 0.3427, 0.1533, 0.664], ["O", 0.9473, 0.776, 0.8368], ["O", 0.5276, 0.1968, 0.8419], ["O", 0.6071, 0.2763, 0.7199], ["O", 0.3264, 0.6396, 0.6674], ["Hf", 0.1696, 0.558, 0.7536], ["O", 0.1937, 0.8484, 0.9601], ["Hf", 0.3136, 0.4381, 0.6942], ["O", 0.9628, 0.1008, 0.7737], ["O", 0.9132, 0.3661, 0.8313], ["Hf", 0.2808, 0.7431, 0.9395], ["Hf", 0.1951, 0.0406, 0.6916], ["O", 0.4499, 0.4524, 0.9053], ["Sm", 0.6451, 0.8875, 0.8734], ["O", 0.6633, 0.3586, 0.9585], ["Hf", 0.7863, 0.0333, 0.7434], ["Hf", 0.1395, 0.5492, 0.8812], ["Sm", 0.917, 0.569, 0.8116], ["Hf", 0.5369, 0.353, 0.8111], ["O", 0.8845, 0.7408, 0.7783], ["O", 0.0354, 0.938, 0.8996], ["O", 0.4739, 0.957, 0.9597], ["Sm", 0.8621, 0.8885, 0.8116], ["O", 0.3919, 0.1412, 0.9051], ["O", 0.2914, 0.7214, 0.7272], ["O", 0.7895, 0.1574, 0.9599], ["O", 0.2684, 0.5621, 0.9132], ["O", 0.4991, 0.5749, 0.7137], ["Hf", 0.8042, 0.4092, 0.7431], ["Hf", 0.5025, 0.3337, 0.9305], ["O", 0.6605, 0.317, 0.6619], ["O", 0.6042, 0.014, 0.723], ["Hf", 0.8483, 0.8401, 0.9266], ["O", 0.2522, 0.2489, 0.7125], ["O", 0.9624, 0.3997, 0.7713], ["Sm", 0.7555, 0.3028, 0.8676], ["O", 0.4492, 0.4562, 0.6615], ["O", 0.67, 0.8389, 0.9575], ["O", 0.8679, 0.6768, 0.8975], ["O", 0.6644, 0.3964, 0.9007], ["Hf", 0.9817, 0.2804, 0.6881], ["O", 0.8135, 0.6814, 0.6664], ["Hf", 0.8551, 0.8718, 0.6873], ["O", 0.0056, 0.876, 0.7129], ["O", 0.1512, 0.6859, 0.7878], ["O", 0.3619, 0.6531, 0.9648], ["Hf", 0.3492, 0.5036, 0.8119]]}, "definitions": "The barrier for holes is the channel's valence edge less the insulator's, and that for electrons is the insulator's conduction edge less the channel's. By our own rule, the glass's valence edge passes over one filled level for every 20 anions, which in oxides usually puts it 0.2 to 0.7 eV under the highest, and with nitrogen can put it further. Its conduction edge passes over up to as many empty levels that are spread over fewer than ten atoms.", "notes_on_the_results": {"known_limit": "Against 12 measured cases on GaN and SiC, ten of this method's conduction edges were within about 0.8 eV, as often high as low. MgO's was about 3 eV too low, and that of an oxide of Al and Ti 1.5 eV too high. So a change in the barrier for electrons between insulators was no better than predicting none. Where our DFT code holds a lanthanide's 4f shell in the core, it uses pslibrary's PAW files with an added f projector. That projector was set by agreement with VASP, so a repeat in VASP isn't wholly independent. "}, "run_times": ["r²SCAN and HSE06 on the channel's crystal in our DFT code (4 atoms): 11 s on 16 vCPUs (Intel Xeon).", "melt, quench and vibrations of the glass with PET-MAD, 6 runs (98 atoms): 1,818 to 1,900 s each on 4 vCPUs (AMD EPYC).", "r²SCAN relaxation of the glass in our DFT code, 6 runs (98 atoms): 141 to 737 s each on 16 vCPUs (AMD EPYC, Intel Xeon).", "levels of the glass in our DFT code, once with HSE06 and twice with dielectric-dependent PBE0, 6 runs (98 atoms): 332 to 904 s each on 16 vCPUs (AMD EPYC, Intel Xeon).", "melt and quench of the insulator on the channel with PET-MAD, 10 runs (275 atoms): 1,096 to 1,987 s each on 16 vCPUs (AMD EPYC).", "r²SCAN relaxation of the stack in our DFT code, 10 runs (365 atoms): 482 to 987 s each on 16 vCPUs (AMD EPYC, Intel Xeon)."]}